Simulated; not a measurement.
{"series": "an adatom's exchange into the top layer, as the crystal changes (dopant: P; face: (001)-2×1; cover: none; strain: that of growth on Si)", "what_changes": "the crystal", "about": "These values are gathered from the members' own records, and the series may have further members that aren't given here. A pair of members is compared in the methods that have both. The methods disagree on it if two put it in opposite orders, each by more than any stated margin, and it's otherwise too close to tell if one is within that margin. Signs are counted likewise. A percentage is null where the mean size is within the margin. Agreement between methods doesn't show that they're right.", "quantities": [{"quantity": "the barrier from the lowest earlier minimum on the surface to the saddle, in eV", "methods_and_checks": ["Plane-wave PAW DFT on slabs in the DFT code, with no zero-point terms. A learned potential proposed the structures, r²SCAN+rVV10 converged them, and any other method is a single point on those. This sort of step hasn't been checked against measurements. Where 17 of our saddles' energies from the gas were set against experiments, mostly for small molecules on silicon and metals, r²SCAN+rVV10 was off by 0.38 eV on average (70% of their mean size), and too low in 16. On the same structures the error was 0.30 eV (55%) in rev-vdW-DF2, 0.28 eV (51%) in RPBE. RPBE has no dispersion term, so can put a state that dispersion binds, as it does a large adsorbed molecule, far too high. The methods' agreement is therefore also counted without it."], "members": [{"member": "Si", "note": "Its value was withheld."}, {"member": "Si₀.₅Ge₀.₅", "note": "Its own record lists a doubt. ", "r²SCAN+rVV10": 1.11, "HSE06-D3(BJ)": 1.15, "rev-vdW-DF2": 0.86, "RPBE": 0.95}, {"member": "Si₀.₇₅Ge₀.₂₅", "note": "Its own record lists a doubt. The program warned of one of its states in HSE06-D3(BJ).", "r²SCAN+rVV10": 1.22, "HSE06-D3(BJ)": 1.18, "rev-vdW-DF2": 0.95, "RPBE": 1.06}], "agreement": {"margin": 0.03, "all methods but RPBE": {"on_each_member's_sign": {"agree": 2, "disagree": 0}, "on_each_pair's_order": {"agree": 0, "disagree": 0, "too_close_to_tell": 1}}, "all methods": {"on_each_member's_sign": {"agree": 2, "disagree": 0}, "on_each_pair's_order": {"agree": 0, "disagree": 0, "too_close_to_tell": 1}}, "HSE06-D3(BJ) against r²SCAN+rVV10": {"on_each_member's_sign": {"agree": 2, "disagree": 0}, "on_each_pair's_order": {"agree": 0, "disagree": 0, "too_close_to_tell": 1}, "mean_difference": 0.0, "mean_absolute_difference_as_percent_of_the_mean_size": 3.4, "mean_absolute_difference_in_changes_between_members_as_percent_of_their_mean_size": 72.7}, "rev-vdW-DF2 against r²SCAN+rVV10": {"on_each_member's_sign": {"agree": 2, "disagree": 0}, "on_each_pair's_order": {"agree": 1, "disagree": 0}, "mean_difference": -0.26, "mean_absolute_difference_as_percent_of_the_mean_size": 22.3, "mean_absolute_difference_in_changes_between_members_as_percent_of_their_mean_size": 18.2}, "RPBE against r²SCAN+rVV10": {"on_each_member's_sign": {"agree": 2, "disagree": 0}, "on_each_pair's_order": {"agree": 1, "disagree": 0}, "mean_difference": -0.16, "mean_absolute_difference_as_percent_of_the_mean_size": 13.7, "mean_absolute_difference_in_changes_between_members_as_percent_of_their_mean_size": 0.0}}}, {"quantity": "the largest rise on the whole way from the reactants to the products, any desorption included, in eV", "methods_and_checks": ["Plane-wave PAW DFT on slabs in the DFT code, with no zero-point terms. A learned potential proposed the structures, r²SCAN+rVV10 converged them, and any other method is a single point on those. This sort of step hasn't been checked against measurements. Where 17 of our saddles' energies from the gas were set against experiments, mostly for small molecules on silicon and metals, r²SCAN+rVV10 was off by 0.38 eV on average (70% of their mean size), and too low in 16. On the same structures the error was 0.30 eV (55%) in rev-vdW-DF2, 0.28 eV (51%) in RPBE. RPBE has no dispersion term, so can put a state that dispersion binds, as it does a large adsorbed molecule, far too high. The methods' agreement is therefore also counted without it."], "members": [{"member": "Si", "note": "Its value was withheld."}, {"member": "Si₀.₅Ge₀.₅", "note": "Its own record lists a doubt. ", "r²SCAN+rVV10": 1.11, "HSE06-D3(BJ)": 1.15, "rev-vdW-DF2": 0.86, "RPBE": 0.95}, {"member": "Si₀.₇₅Ge₀.₂₅", "note": "Its own record lists a doubt. The program warned of one of its states in HSE06-D3(BJ).", "r²SCAN+rVV10": 1.22, "HSE06-D3(BJ)": 1.18, "rev-vdW-DF2": 0.95, "RPBE": 1.06}], "agreement": {"margin": 0.03, "all methods but RPBE": {"on_each_member's_sign": {"agree": 2, "disagree": 0}, "on_each_pair's_order": {"agree": 0, "disagree": 0, "too_close_to_tell": 1}}, "all methods": {"on_each_member's_sign": {"agree": 2, "disagree": 0}, "on_each_pair's_order": {"agree": 0, "disagree": 0, "too_close_to_tell": 1}}, "HSE06-D3(BJ) against r²SCAN+rVV10": {"on_each_member's_sign": {"agree": 2, "disagree": 0}, "on_each_pair's_order": {"agree": 0, "disagree": 0, "too_close_to_tell": 1}, "mean_difference": 0.0, "mean_absolute_difference_as_percent_of_the_mean_size": 3.4, "mean_absolute_difference_in_changes_between_members_as_percent_of_their_mean_size": 72.7}, "rev-vdW-DF2 against r²SCAN+rVV10": {"on_each_member's_sign": {"agree": 2, "disagree": 0}, "on_each_pair's_order": {"agree": 1, "disagree": 0}, "mean_difference": -0.26, "mean_absolute_difference_as_percent_of_the_mean_size": 22.3, "mean_absolute_difference_in_changes_between_members_as_percent_of_their_mean_size": 18.2}, "RPBE against r²SCAN+rVV10": {"on_each_member's_sign": {"agree": 2, "disagree": 0}, "on_each_pair's_order": {"agree": 1, "disagree": 0}, "mean_difference": -0.16, "mean_absolute_difference_as_percent_of_the_mean_size": 13.7, "mean_absolute_difference_in_changes_between_members_as_percent_of_their_mean_size": 0.0}}}, {"quantity": "the reaction energy, in eV", "methods_and_checks": ["Plane-wave PAW DFT on slabs in the DFT code, with no zero-point terms. A learned potential proposed the structures, r²SCAN+rVV10 converged them, and any other method is a single point on those. This sort of step hasn't been checked against measurements. Where 17 of our saddles' energies from the gas were set against experiments, mostly for small molecules on silicon and metals, r²SCAN+rVV10 was off by 0.38 eV on average (70% of their mean size), and too low in 16. On the same structures the error was 0.30 eV (55%) in rev-vdW-DF2, 0.28 eV (51%) in RPBE. RPBE has no dispersion term, so can put a state that dispersion binds, as it does a large adsorbed molecule, far too high. The methods' agreement is therefore also counted without it."], "members": [{"member": "Si", "note": "Its own record lists a doubt. In one of its states a bare dimer is flat, and the methods disagree on what that costs. ", "r²SCAN+rVV10": -0.36, "HSE06-D3(BJ)": -0.34, "rev-vdW-DF2": -0.33, "RPBE": -0.31}, {"member": "Si₀.₅Ge₀.₅", "note": "Its own record lists a doubt. ", "r²SCAN+rVV10": -0.01, "HSE06-D3(BJ)": 0.04, "rev-vdW-DF2": -0.14, "RPBE": -0.13}, {"member": "Si₀.₇₅Ge₀.₂₅", "note": "Its own record lists a doubt. In rev-vdW-DF2 and RPBE another of its products lies lower. ", "r²SCAN+rVV10": 0.1, "HSE06-D3(BJ)": 0.12, "rev-vdW-DF2": 0.13, "RPBE": 0.19}], "agreement": {"margin": 0.03, "all methods but RPBE": {"on_each_member's_sign": {"agree": 2, "disagree": 1}, "on_each_pair's_order": {"agree": 3, "disagree": 0}}, "all methods": {"on_each_member's_sign": {"agree": 2, "disagree": 1}, "on_each_pair's_order": {"agree": 3, "disagree": 0}}, "HSE06-D3(BJ) against r²SCAN+rVV10": {"on_each_member's_sign": {"agree": 2, "disagree": 0, "too_close_to_tell": 1}, "on_each_pair's_order": {"agree": 3, "disagree": 0}, "mean_difference": 0.03, "mean_absolute_difference_as_percent_of_the_mean_size": 19.1, "mean_absolute_difference_in_changes_between_members_as_percent_of_their_mean_size": 6.5}, "rev-vdW-DF2 against r²SCAN+rVV10": {"on_each_member's_sign": {"agree": 2, "disagree": 0, "too_close_to_tell": 1}, "on_each_pair's_order": {"agree": 3, "disagree": 0}, "mean_difference": -0.0233, "mean_absolute_difference_as_percent_of_the_mean_size": 40.4, "mean_absolute_difference_in_changes_between_members_as_percent_of_their_mean_size": 34.8}, "RPBE against r²SCAN+rVV10": {"on_each_member's_sign": {"agree": 2, "disagree": 0, "too_close_to_tell": 1}, "on_each_pair's_order": {"agree": 3, "disagree": 0}, "mean_difference": 0.00667, "mean_absolute_difference_as_percent_of_the_mean_size": 55.3, "mean_absolute_difference_in_changes_between_members_as_percent_of_their_mean_size": 45.7}}}]}